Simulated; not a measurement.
{"formula": "SrLuCuS3", "space_group": "Cmcm", "property": "point defect", "of": {"defect": "Li on Sr's site"}, "method": {"name": "HSE06 supercell at one k-point, with the atoms held where r²SCAN left them after a search in PBEsol, and corrected for its size", "program": "VASP 6.6.1, with our DFT code for the band gap and the permittivities, and pydefect 0.10.1 for the correction"}, "notes": ["Charges from +1 to −1 were calculated, in a supercell of 60 atoms whose images lie 10.0 Å apart. There, at one mean-value k-point, away from Γ, VASP relaxed nine defect structures with PBEsol, and then, with r²SCAN, the best at each charge that the defect held. A relaxation stops, often at its first step in the second functional, once it is predicted to gain under 4 meV more in the first or 8 meV in the second, and that gain is counted. One that runs out of steps may have up to 50 meV left. The size correction (after Kumagai and Oba) uses a static permittivity of 11.7 to 17.7 by axis.", "Only the nearest neighbours are listed, so longer bonds may be left out.", "A shallow level's depth isn't the hybrid's own, since the model takes its mass and permittivity from the study in r²SCAN.", "The remaining notes are on the crystal's structure and ground state.", "r²SCAN puts Cu's and Ag's filled d levels too high, so such a compound's gap is typically 0.6 to 1.1 eV too narrow, and can close."], "structure": {"cell": {"a": 3.889, "b": 12.977, "c": 10.01}, "sites": [["Sr", "4c", 0, 0.2518, 0.25], ["Lu", "4a", 0, 0, 0], ["Cu", "4c", 0, 0.5283, 0.25], ["S", "4c", 0, 0.9256, 0.25], ["S", "8f", 0, 0.3653, 0.5648]], "relaxed_in": "r²SCAN", "starting_structure": "a measured one from the Crystallography Open Database"}, "values": {"host_band_gap_eV": 2.27, "stable_charges": [0, -1], "transition_levels": [{"charges": "0/-1", "above_valence_band_eV": 0.05, "below_conduction_band_eV": 2.22, "kind": "shallow acceptor"}]}, "ground_state": {"method": "r²SCAN", "program": "our DFT code", "energy_above_hull_meV_per_atom": 0, "magnetic_order": "none"}, "notes_on_the_results": {"notes": ["VASP then ran HSE06 on three of the defect's structures and on the perfect cell, with the atoms held. Those are the states that were stable in r²SCAN or might become so, and the hybrid hasn't tested any other charge. The valence-band top is the perfect cell's highest level, moved by r²SCAN's step from its k-point to the true top, and the gap of 2.3 eV is HSE06's by our DFT code.", "As the Fermi level rises through the gap, the defect's charge goes from 0 to −1. (0/−1) is shallow: no deeper state of its hole was found, and a hydrogen-like model with a calculated band mass of 0.76 free-electron masses binds it by roughly 0.05 eV. No positive state was found to be stable in the gap.", "Counting from the valence-band top, the study from r²SCAN's energies, in the same gap, has (0/−1) shallow, about 0.05 eV from the valence-band top by a hydrogen-like model.", "At a charge of −1, it has 5 S at 2.41 to 3.00 Å and 1 Cu at 3.60 Å, where Sr had 8 S at 2.98 to 3.48 Å and 3 Cu at 3.49 to 3.59 Å (of which 2 Cu are now 3.83 Å away and 3 S are now 4.06 to 4.52 Å away), and lies 1.2 Å off the site.", "These further numbers aren't settled. Another state at a charge of 0 isn't counted, since some of the charge is in a band. If it is counted, then by HSE06's own states, at 0 and −1, (0/−1) lies 0.07 eV above the valence-band top. The energy of so spread a hole depends on the cell. At its one k-point, the perfect crystal's highest filled level lies 0.17 eV below the valence-band top, and the hole gains up to 0.10 eV by exchange with itself.", "The remaining notes are on the crystal's structure and ground state.", "An estimate puts this formula's other structure higher. It rests on a stored DFT result in our DFT code's r²SCAN+rVV10, shifted by a fit to the scale of our DFT code's r²SCAN. Only the shift depends on a structure that a learned potential relaxed."], "on_the_method": {"known_error": "Only two deep acceptors' levels were checked, which were 0.06 and 0.13 eV deeper than measured."}}, "run_times": {"this_property": ["Our DFT code, r²SCAN single point (12 atoms, 48 k-points): 11 s on 4 vCPUs (Intel Xeon).", "Our DFT code, HSE06 single point (12 atoms, 48 k-points): 44 s on 16 vCPUs (AMD EPYC).", "Our DFT code, r²SCAN single point with band energies (12 atoms, 96 k-points, bands at 4 k-points): 18 s on 4 vCPUs (Intel Xeon).", "Our DFT code, r²SCAN DFPT Γ-point phonons, permittivity and Born charges with their ground state (12 atoms, 81 k-points, further k-points of its own for the field's response): 51 s on 16 vCPUs (AMD EPYC).", "pydefect, finite-size charge corrections, 13 runs: 2 to 3 s each on 4 vCPUs, summing to 31 s.", "Its runs, timed or not, include those on the perfect crystal, and the semilocal search for the defect's structures."]}}